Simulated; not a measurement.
{"series": "The ions of MoCp2Hₙ, in the gas", "what_changes": "the number of H ligands, n", "about": "These values are gathered from the members' own records, and the series may have further members that aren't given here. A pair of members is compared in the methods that have both. The methods disagree on it if two put it in opposite orders, each by more than any stated margin, and it's otherwise too close to tell if one is within that margin. Signs are counted likewise. A percentage is null where the mean size is within the margin. Agreement between methods doesn't show that they're right.", "quantities": [{"quantity": "the vertical ionisation energy, in eV", "methods_and_checks": ["Single points in PySCF, in a triple-zeta basis with diffuse functions (quadruple zeta for CCSD(T)), on ωB97X-D3(BJ) structures, with a shared spin–orbit shift and, unless the value is vertical, zero-point energy. A member may never have been made. The check that follows covers only the members that are marked as within it. On 24 measured vertical ionisation energies of transition metals' compounds (d⁰ and d¹⁰ halides and oxides, metallocenes and two carbonyls), ωB97M-V is off by a mean of 0.22 eV (2.3%), which passes the limit of 5% that was set beforehand, as do its trends."], "members": [{"member": "MoCp2", "note": "It's within the check.", "ωB97M-V": 5.93, "PBE0-D3(BJ)": 5.87, "r²SCAN-D4": 5.92, "B2GP-PLYP-D3(BJ)": 5.98}, {"member": "MoCp2H", "ωB97M-V": 6.17, "PBE0-D3(BJ)": 6.12, "r²SCAN-D4": 6.15, "B2GP-PLYP-D3(BJ)": 6.22}, {"member": "MoCp2H2", "ωB97M-V": 6.32, "PBE0-D3(BJ)": 6.27, "r²SCAN-D4": 6.29, "B2GP-PLYP-D3(BJ)": 6.38}], "agreement": {"margin": 0.05, "all methods": {"on_each_member's_sign": {"agree": 3, "disagree": 0}, "on_each_pair's_order": {"agree": 3, "disagree": 0}}, "PBE0-D3(BJ) against ωB97M-V": {"on_each_member's_sign": {"agree": 3, "disagree": 0}, "on_each_pair's_order": {"agree": 3, "disagree": 0}, "mean_difference": -0.0533, "mean_absolute_difference_as_percent_of_the_mean_size": 0.9, "mean_absolute_difference_in_changes_between_members_as_percent_of_their_mean_size": 2.6}, "r²SCAN-D4 against ωB97M-V": {"on_each_member's_sign": {"agree": 3, "disagree": 0}, "on_each_pair's_order": {"agree": 3, "disagree": 0}, "mean_difference": -0.02, "mean_absolute_difference_as_percent_of_the_mean_size": 0.3, "mean_absolute_difference_in_changes_between_members_as_percent_of_their_mean_size": 5.1}, "B2GP-PLYP-D3(BJ) against ωB97M-V": {"on_each_member's_sign": {"agree": 3, "disagree": 0}, "on_each_pair's_order": {"agree": 3, "disagree": 0}, "mean_difference": 0.0533, "mean_absolute_difference_as_percent_of_the_mean_size": 0.9, "mean_absolute_difference_in_changes_between_members_as_percent_of_their_mean_size": 2.6}}}, {"quantity": "the adiabatic ionisation energy, in eV", "methods_and_checks": ["Single points in PySCF, in a triple-zeta basis with diffuse functions (quadruple zeta for CCSD(T)), on ωB97X-D3(BJ) structures, with a shared spin–orbit shift and, unless the value is vertical, zero-point energy. A member may never have been made. Each ion has the lowest form that any start reached. Other isomers weren't searched for, and may lie lower. The check that follows covers only the members that are marked as within it. On 23 measured adiabatic ionisation energies of transition metals' compounds (small oxides, carbonyls, Cp compounds and three monofluorides), ωB97M-V is off by a mean of 0.22 eV (2.9%), which passes the limit of 5% that was set beforehand, as do its trends."], "members": [{"member": "MoCp2", "note": "It's within the check.", "ωB97M-V": 5.86, "PBE0-D3(BJ)": 5.81, "r²SCAN-D4": 5.84, "B2GP-PLYP-D3(BJ)": 5.9}, {"member": "MoCp2H", "ωB97M-V": 6.02, "PBE0-D3(BJ)": 5.99, "r²SCAN-D4": 6.0, "B2GP-PLYP-D3(BJ)": 6.08}, {"member": "MoCp2H2", "ωB97M-V": 6.15, "PBE0-D3(BJ)": 6.1, "r²SCAN-D4": 6.11, "B2GP-PLYP-D3(BJ)": 6.22}], "agreement": {"margin": 0.05, "all methods": {"on_each_member's_sign": {"agree": 3, "disagree": 0}, "on_each_pair's_order": {"agree": 3, "disagree": 0}}, "PBE0-D3(BJ) against ωB97M-V": {"on_each_member's_sign": {"agree": 3, "disagree": 0}, "on_each_pair's_order": {"agree": 3, "disagree": 0}, "mean_difference": -0.0433, "mean_absolute_difference_as_percent_of_the_mean_size": 0.7, "mean_absolute_difference_in_changes_between_members_as_percent_of_their_mean_size": 6.9}, "r²SCAN-D4 against ωB97M-V": {"on_each_member's_sign": {"agree": 3, "disagree": 0}, "on_each_pair's_order": {"agree": 3, "disagree": 0}, "mean_difference": -0.0267, "mean_absolute_difference_as_percent_of_the_mean_size": 0.4, "mean_absolute_difference_in_changes_between_members_as_percent_of_their_mean_size": 6.9}, "B2GP-PLYP-D3(BJ) against ωB97M-V": {"on_each_member's_sign": {"agree": 3, "disagree": 0}, "on_each_pair's_order": {"agree": 3, "disagree": 0}, "mean_difference": 0.0567, "mean_absolute_difference_as_percent_of_the_mean_size": 0.9, "mean_absolute_difference_in_changes_between_members_as_percent_of_their_mean_size": 10.3}}}, {"quantity": "the adiabatic electron affinity, in eV", "methods_and_checks": ["Single points in PySCF, in a triple-zeta basis with diffuse functions (quadruple zeta for CCSD(T)), on ωB97X-D3(BJ) structures, with a shared spin–orbit shift and, unless the value is vertical, zero-point energy. A member may never have been made. Each ion has the lowest form that any start reached. Other isomers weren't searched for, and may lie lower. The check that follows covers only the members that are marked as within it. On 36 measured adiabatic electron affinities of transition metals' compounds (mostly oxides and carbonyls, with only two halides), ωB97M-V is off by a mean of 0.20 eV (9.8%), which passes the limit of 12% that was set beforehand, as do its trends."], "members": [{"member": "MoCp2", "note": "It's within the check.", "ωB97M-V": 0.45, "PBE0-D3(BJ)": 0.49, "r²SCAN-D4": 0.5, "B2GP-PLYP-D3(BJ)": 0.76}, {"member": "MoCp2H", "ωB97M-V": 0.58, "PBE0-D3(BJ)": 0.57, "r²SCAN-D4": 0.61, "B2GP-PLYP-D3(BJ)": 0.81}, {"member": "MoCp2H2", "note": "In ωB97M-V the anion lies above the neutral and a free electron, so it's at best metastable.", "ωB97M-V": -0.51, "PBE0-D3(BJ)": -0.57, "r²SCAN-D4": -0.41, "B2GP-PLYP-D3(BJ)": -0.7}], "agreement": {"margin": 0.05, "all methods": {"on_each_member's_sign": {"agree": 3, "disagree": 0}, "on_each_pair's_order": {"agree": 2, "disagree": 0, "too_close_to_tell": 1}}, "PBE0-D3(BJ) against ωB97M-V": {"on_each_member's_sign": {"agree": 3, "disagree": 0}, "on_each_pair's_order": {"agree": 3, "disagree": 0}, "mean_difference": -0.01, "mean_absolute_difference_as_percent_of_the_mean_size": 7.1, "mean_absolute_difference_in_changes_between_members_as_percent_of_their_mean_size": 9.2}, "r²SCAN-D4 against ωB97M-V": {"on_each_member's_sign": {"agree": 3, "disagree": 0}, "on_each_pair's_order": {"agree": 3, "disagree": 0}, "mean_difference": 0.06, "mean_absolute_difference_as_percent_of_the_mean_size": 11.7, "mean_absolute_difference_in_changes_between_members_as_percent_of_their_mean_size": 6.4}, "B2GP-PLYP-D3(BJ) against ωB97M-V": {"on_each_member's_sign": {"agree": 3, "disagree": 0}, "on_each_pair's_order": {"agree": 2, "disagree": 0, "too_close_to_tell": 1}, "mean_difference": 0.117, "mean_absolute_difference_as_percent_of_the_mean_size": 47.4, "mean_absolute_difference_in_changes_between_members_as_percent_of_their_mean_size": 45.9}}}, {"quantity": "the peak of the total cross section for ionisation by electrons, in Å²", "methods_and_checks": ["The binary-encounter-Bethe (BEB) model, on PySCF's Hartree–Fock orbitals with its threshold moved to DFT's ionisation energy, or on G₀W₀'s levels from ωB97X-D3(BJ). Both have core potentials beyond Ne. On 1 measured peak cross section of a transition metal's compound, BEB on Hartree–Fock's levels is off by 0.30 Å² (2.0%), but that is too few to judge."], "members": [{"member": "MoCp2", "BEB on Hartree–Fock's levels": 27.6, "BEB on G₀W₀'s levels": 32.4}, {"member": "MoCp2H", "BEB on Hartree–Fock's levels": 27.7, "BEB on G₀W₀'s levels": 32.4}, {"member": "MoCp2H2", "BEB on Hartree–Fock's levels": 28.5, "BEB on G₀W₀'s levels": 32.6}], "agreement": {"BEB on G₀W₀'s levels against BEB on Hartree–Fock's levels": {"on_each_member's_sign": {"agree": 3, "disagree": 0}, "on_each_pair's_order": {"agree": 2, "disagree": 0, "too_close_to_tell": 1}, "mean_difference": 4.53, "mean_absolute_difference_as_percent_of_the_mean_size": 16.2, "mean_absolute_difference_in_changes_between_members_as_percent_of_their_mean_size": 77.8}}}, {"quantity": "the mean static electronic polarisability, in Å³", "methods_and_checks": ["ωB97M-V without its VV10 term, in PySCF, with all electrons in x2c-TZVPPall and diffuse functions. The polarisability is the electronic part alone, from the dipole in small static fields. The check that follows covers only the members that are marked as within it. On 16 measured polarisabilities (of hydrides, halides, three metallocenes and OsO4), ωB97M-V is off by a mean of 0.31 Å³ (3.6%), which passes the limit of 6% that was set beforehand, as do its trends."], "members": [{"member": "MoCp2", "ωB97M-V": 20.5}, {"member": "MoCp2H", "ωB97M-V": 20.8}, {"member": "MoCp2H2", "ωB97M-V": 20.5}]}]}